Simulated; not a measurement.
{"material": "amorphous Hf₆₄La₃₆ oxide", "family": "amorphous high-κ oxides", "design": {"base": "Hf", "second": "La", "second_percent": 36, "third": null, "third_percent": 0, "fourth": null, "fourth_percent": 0, "nitrogen": 0}, "nominal_atomic_percent": {"Hf": 22.7, "La": 12.77, "O": 64.54}, "method": "One cell of this glass, which learned potentials quenched from the melt and DFT then relaxed. One cell's values scatter about the glass's. Springs kept the hot anions from pairing. So fast a quench leaves more disorder than a real glass has, and the composition may really crystallise or unmix. VASP then calculated the cells in r²SCAN+rVV10 at one k-point, without spin. A cell counts as relaxed if no force is over 0.15 eV/Å. A learned potential proposes how the ions follow a strain or a field, and directions in which it slides are pinned. That can leave one cell's modulus a fifth too high. The moduli are Voigt's averages, an upper bound. Neighbours are counted within 1.32 times the cation's usual distance to its three nearest anions, and their means are over the cations. The mean bond length averages each kind of bond's median. The formation energy is from the elements' crystals and molecules, whose runs had their own cutoff and k-meshes, with no correction. The electrons' responses are plain r²SCAN's. The spectrum is of independent electrons on a finer mesh, with the empty bands raised by HSE06's shift. Tauc's line is fitted where α is 30,000 to 200,000 per cm, and no gap is given where it ends well below the cells' lowest transitions. The index is at 633 nm, from ε∞ in a finite field, with that spectrum's dispersion.", "check_against_measurements": {"summary": "Against measurements on dense films and bulk glasses of oxides and oxynitrides, this method's mean error, and its root-mean-square error in a change, were: density 1% low and 5% (45 cases); Young's modulus 18% low and 21% (29 cases); index 1% high and 3% (34 cases); dielectric constant κ 3% low and 37% (76 cases); Tauc gap 13% low and 23% (31 cases, and 1 with no value). Over amorphous materials of all sorts, they were 1% high and 2% for 50 bond lengths, and 1% high and 13% for 53 coordination numbers. No formation energy or thermal conductivity was compared.", "properties": {"density": {"bar": "met", "least_change_taken_as_resolved": "12%"}, "Young's modulus": {"bar": "missed, with an error in a change of 21% (23% among films), against a bar of 11% and 64% for predicting no change", "least_change_taken_as_resolved": "26%"}, "refractive index": {"bar": "missed, with an error in a change of 4.1% among films, against a bar of 3.5% and 19% for predicting no change", "least_change_taken_as_resolved": "7%"}, "dielectric constant κ": {"bar": "missed, with an error in a change of 37% (45% among films), against a bar of 15% and 90% for predicting no change", "least_change_taken_as_resolved": "57%"}, "Tauc gap": {"bar": "missed, with an error in a change of 23%, against a bar of 9% and 39% for predicting no change", "least_change_taken_as_resolved": "26%"}, "mean bond length": {"bar": "missed, with an error in a change of 2.7% among films, against a bar of 2% and 22% for predicting no change", "least_change_taken_as_resolved": "4%"}, "mean coordination number": {"bar": "missed, with an error in a change of 13% (15% among films), against a bar of 10% and 69% for predicting no change", "least_change_taken_as_resolved": "17%"}}}, "known_limit": "In the comparison with measurements, five of nine films with much La or Zr had a calculated κ of 1.6 to 1.8 times the measured one, though two of LaLuO₃ had a third too little. So a rise in κ that comes from adding either may not be real.", "atoms_in_the_cell": {"Hf": 23, "La": 14, "O": 67}, "density_g_per_cm3": 7.917, "youngs_modulus_gpa": 116.211, "mean_coordination": 6.486, "mean_bond_length_angstrom": 2.26, "formation_energy_ev_per_atom": -3.751, "static_dielectric_constant": 18.114, "refractive_index": 2.046, "tauc_gap_ev": 5.441, "bulk_modulus_gpa": 116.116, "shear_modulus_gpa": 43.584, "electronic_dielectric_constant": 4.069, "hse06_gap_between_levels_at_gamma_ev": 5.217, "failures": [], "structure_from_the_learned_potential": {"cubic_cell_side_angstrom": 11.491, "positions_angstrom": {"Hf": [[5.222, 10.834, 10.972], [3.868, 6.432, 5.64], [2.348, 3.63, 6.439], [9.527, 1.513, 1.281], [11.005, 9.955, 1.466], [3.222, 4.565, 10.398], [7.295, 8.522, 10.18], [3.239, 8.234, 2.494], [3.326, 3.465, 2.675], [0.681, 6.514, 0.172], [3.678, 7.767, 10.727], [0.444, 1.693, 3.762], [8.815, 5.493, 7.629], [0.857, 5.649, 4.124], [6.312, 1.755, 2.498], [0.468, 3.609, 1.099], [6.944, 7.82, 5.473], [5.854, 5.479, 3.092], [9.295, 6.113, 10.671], [5.819, 3.625, 6.165], [1.515, 10.694, 9.768], [9.877, 11.401, 9.638], [0.905, 9.074, 4.614]], "La": [[6.951, 2.854, 10.184], [8.913, 3.494, 4.351], [0.37, 0.23, 6.773], [9.654, 8.943, 7.366], [8.986, 11.075, 4.278], [3.985, 1.566, 8.541], [6.283, 9.521, 2.308], [9.445, 6.94, 2.689], [7.265, 0.27, 7.632], [3.836, 9.36, 7.525], [4.248, 0.244, 4.874], [11.342, 3.237, 9.073], [1.181, 6.969, 8.044], [2.766, 11.486, 1.581]], "O": [[2.505, 8.937, 9.5], [1.607, 2.108, 1.995], [4.12, 1.666, 3.029], [4.183, 9.275, 0.652], [3.316, 0.071, 10.606], [4.611, 6.034, 10.655], [2.374, 3.806, 8.576], [8.032, 7.303, 0.149], [0.912, 4.464, 10.798], [5.337, 8.864, 9.696], [2.493, 7.422, 4.189], [4.631, 3.177, 10.112], [6.392, 11.461, 3.676], [0.176, 0.866, 9.325], [8.325, 7.121, 8.945], [10.987, 6.89, 10.011], [0.784, 2.519, 6.942], [10.505, 5.101, 4.245], [1.645, 3.453, 4.279], [8.585, 6.98, 6.285], [4.217, 4.718, 6.687], [10.343, 5.375, 0.712], [7.808, 5.167, 2.954], [4.973, 8.223, 5.676], [10.665, 2.517, 11.444], [7.706, 9.593, 6.123], [8.355, 1.529, 3.034], [6.164, 2.443, 7.709], [5.387, 3.738, 2.115], [7.821, 4.179, 6.53], [2.388, 7.461, 0.848], [9.351, 9.509, 2.605], [10.602, 2.912, 2.516], [2.85, 3.962, 0.81], [5.965, 5.847, 5.143], [10.886, 0.29, 2.557], [1.607, 8.998, 6.468], [9.769, 11.214, 0.204], [10.759, 9.933, 5.355], [3.838, 2.293, 6.131], [0.994, 10.667, 0.216], [2.16, 6.448, 10.083], [11.278, 9.826, 8.988], [1.623, 0.247, 4.561], [8.346, 9.908, 9.222], [3.384, 7.093, 7.476], [3.849, 5.021, 3.865], [11.361, 7.462, 4.206], [8.705, 4.546, 9.545], [7.389, 7.895, 3.621], [6.933, 9.859, 0.124], [1.01, 5.387, 2.113], [9.616, 11.317, 7.449], [5.967, 0.547, 9.618], [3.978, 9.962, 3.202], [10.404, 1.509, 5.023], [11.046, 7.984, 1.041], [4.996, 7.215, 2.452], [1.792, 5.577, 5.973], [7.596, 2.083, 0.782], [1.342, 9.542, 2.648], [2.4, 11.317, 8.007], [5.097, 11.273, 6.963], [5.363, 0.37, 1.158], [6.384, 2.776, 4.464], [8.681, 1.452, 9.357], [10.724, 5.246, 7.653]]}}, "structure_relaxed_by_dft": {"cubic_cell_side_angstrom": 11.431, "positions_angstrom": {"Hf": [[5.21, 10.774, 10.919], [3.839, 6.42, 5.631], [2.326, 3.623, 6.402], [9.467, 1.493, 1.279], [10.928, 9.905, 1.451], [3.203, 4.517, 10.328], [7.257, 8.456, 10.143], [3.229, 8.185, 2.461], [3.288, 3.447, 2.666], [0.688, 6.476, 0.166], [3.671, 7.71, 10.657], [0.427, 1.684, 3.746], [8.774, 5.453, 7.576], [0.858, 5.657, 4.1], [6.261, 1.757, 2.482], [0.454, 3.593, 1.08], [6.898, 7.779, 5.455], [5.814, 5.427, 3.083], [9.254, 6.07, 10.617], [5.773, 3.629, 6.122], [1.513, 10.639, 9.72], [9.826, 11.331, 9.589], [0.939, 9.082, 4.571]], "La": [[6.921, 2.858, 10.125], [8.869, 3.482, 4.322], [0.373, 0.221, 6.748], [9.598, 8.877, 7.328], [8.927, 11.007, 4.286], [3.974, 1.559, 8.487], [6.256, 9.491, 2.317], [9.395, 6.909, 2.677], [7.245, 0.289, 7.584], [3.845, 9.316, 7.513], [4.214, 0.224, 4.86], [11.222, 3.205, 9.022], [1.17, 6.975, 8.014], [2.749, 11.424, 1.574]], "O": [[2.474, 8.874, 9.459], [1.596, 2.093, 1.997], [4.08, 1.651, 3.026], [4.16, 9.217, 0.657], [3.309, 0.056, 10.539], [4.616, 5.981, 10.574], [2.377, 3.735, 8.531], [7.999, 7.248, 0.174], [0.902, 4.433, 10.714], [5.304, 8.827, 9.637], [2.483, 7.383, 4.163], [4.608, 3.126, 10.099], [6.349, 11.41, 3.705], [0.189, 0.85, 9.273], [8.249, 7.064, 8.895], [10.926, 6.859, 9.941], [0.763, 2.505, 6.893], [10.443, 5.102, 4.212], [1.627, 3.436, 4.264], [8.54, 6.947, 6.243], [4.184, 4.705, 6.684], [10.296, 5.315, 0.703], [7.763, 5.129, 2.918], [4.927, 8.209, 5.642], [10.614, 2.475, 11.378], [7.655, 9.558, 6.097], [8.292, 1.509, 3.019], [6.145, 2.46, 7.678], [5.326, 3.713, 2.076], [7.789, 4.148, 6.474], [2.38, 7.409, 0.83], [9.267, 9.475, 2.579], [10.541, 2.889, 2.511], [2.81, 3.941, 0.798], [5.929, 5.818, 5.147], [10.825, 0.284, 2.548], [1.642, 8.958, 6.421], [9.691, 11.143, 0.204], [10.703, 9.857, 5.338], [3.831, 2.3, 6.072], [0.957, 10.658, 0.206], [2.157, 6.398, 10.026], [11.229, 9.751, 8.922], [1.583, 0.173, 4.515], [8.315, 9.845, 9.193], [3.395, 7.049, 7.49], [3.826, 4.988, 3.878], [11.317, 7.464, 4.143], [8.7, 4.497, 9.478], [7.346, 7.855, 3.611], [6.907, 9.797, 0.133], [1.008, 5.368, 2.096], [9.566, 11.262, 7.409], [5.978, 0.55, 9.585], [3.949, 9.908, 3.199], [10.327, 1.505, 5.004], [10.977, 7.941, 1.007], [4.971, 7.155, 2.433], [1.778, 5.572, 5.956], [7.55, 2.083, 0.775], [1.341, 9.488, 2.58], [2.401, 11.257, 7.954], [5.088, 11.23, 6.948], [5.338, 0.358, 1.174], [6.336, 2.819, 4.402], [8.696, 1.484, 9.298], [10.684, 5.236, 7.583]]}}, "run_times": ["melt and quench on the learned potential PET-MAD-S 1.6, 6 runs (96 to 104 atoms): 4,914 to 8,877 s each on 4 vCPUs (AMD EPYC, Intel Xeon).", "r²SCAN+rVV10 relaxation in VASP, 6 runs (96 to 104 atoms): 467 to 5,344 s each on 16 vCPUs (AMD EPYC, Intel Xeon).", "r²SCAN response to a field in VASP, 4 runs (96 to 104 atoms): 1,469 to 3,725 s each on 16 vCPUs (AMD EPYC, Intel Xeon).", "r²SCAN response to a field in VASP (again, by damped steps, as the Born charges had missed their sum rule), 2 runs (96 atoms): 2,669 to 2,773 s each on 16 vCPUs (AMD EPYC, Intel Xeon).", "r²SCAN+rVV10 force constants in VASP, 4 runs (96 to 104 atoms): 794 to 1,694 s each on 16 vCPUs (AMD EPYC, Intel Xeon).", "r²SCAN+rVV10 elastic constants in VASP, 6 runs (96 to 104 atoms): 1,416 to 4,080 s each on 16 vCPUs (AMD EPYC, Intel Xeon).", "HSE06 levels in VASP, 4 runs (96 to 104 atoms): 280 to 495 s each on 16 vCPUs (AMD EPYC, Intel Xeon).", "r²SCAN optical spectrum in VASP, 4 runs (96 to 104 atoms): 707 to 1,471 s each on 16 vCPUs (AMD EPYC, Intel Xeon)."]}